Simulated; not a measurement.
{"formula": "CaMoO4", "space_group": "I4_1/a", "property": "the elastic constants, and the bulk, shear and Young's moduli", "method": {"name": "small strains, starting from the crystal as relaxed in revPBE", "program": "our DFT code", "run_in": "revPBE", "as_run": ["Our DFT code strained the relaxed crystal, in revPBE."], "in_general": "The cell is strained slightly along each independent direction, its atoms are relaxed, and the elastic constants are read from the stresses, in the ground state's own method and magnetic order. The moduli are Hill's means for a dense polycrystal at 0 K. They say how a perfect crystal gives at first, and nothing of when it yields or breaks. Our DFT code, VASP or ABINIT gives the forces and stresses, and our own scripts fit the constants to them. Outside our DFT code they also relax the atoms, and they correct VASP's stress for its cutoff."}, "notes": ["Our DFT code strained the relaxed crystal, in revPBE."], "values": {"bulk_modulus_in_GPa": 63, "shear_modulus_in_GPa": 29, "Young's_modulus_in_GPa": 76}, "structure": {"origin_choice": 2, "cell": {"a": 5.343, "c": 11.781}, "sites": [["Ca", "4a", 0, 0.25, 0.125], ["Mo", "4b", 0, 0.25, 0.625], ["O", "16f", 0.1417, 0.0067, 0.7074]], "relaxed_in": "revPBE", "starting_structure": "a measured one from the Crystallography Open Database"}, "notes_on_the_results": {"notes": ["Elastic constants in GPa (atoms relaxed under strains of about 1%, x along a and y in the plane of a and b): C₁₁ = 114, C₁₂ = 41.0, C₁₃ = 41.6, C₃₃ = 94.1, C₄₄ = 25.8, C₆₆ = 30.5, C₁₆ = −5.7.", "A polycrystal, by Hill's mean: bulk modulus 63.1 GPa, shear modulus 29.2 GPa, Young's modulus 75.9 GPa, Poisson's ratio 0.30."]}, "run_times": {"this_calculation": ["Our DFT code, revPBE relaxation in a fixed cell for the elastic constants, 4 runs (12 atoms, 128 k-points): from 10 s to 14 s (both of those: 6 steps) on 16 vCPUs (Intel Xeon), summing to 48 s.", "Our DFT code, revPBE relaxation in a fixed cell for the elastic constants (12 atoms, 128 k-points, 3 steps): 8 s on 4 vCPUs (Intel Xeon).", "Together these used 13 vCPU-minutes."]}}